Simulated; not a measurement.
{"formula": "Ba2CoSbO6", "space_group": "I4/mmm", "property": "effective masses", "method": {"name": "r²SCAN+U without spin–orbit coupling or phonons, as the bare bands' conductivity masses, averaged over each edge's carriers at 300 K", "program": "The DFT code and BoltzTraP2 26.3.1"}, "notes": ["A carrier's mass is the harmonic mean over directions.", "The distance to the next band is the least at one k-point, among the states within 0.1 eV of the edge.", "The moments are held in their order, which a real crystal may have lost at 300 K. Another order, even of nearly the same energy, can halve or double a heavy mass.", "These masses can depend strongly on the U, and with the same U two codes differed by a quarter in one of our tests. Real carriers in such a crystal may hop as small polarons, which are left out.", "The remaining notes are on the crystal's structure and ground state.", "In our tests on oxides, the gap in r²SCAN with a U missed measured ones by 0.5 eV on average, and was about as often too wide as too narrow.", "r²SCAN+U can choose the wrong magnetic order, or give one to a crystal that really has none."], "caution": "Some of these results are doubtful; see the notes after them.", "structure": {"cell": {"a": 5.831, "c": 7.86}, "sites": [["Ba", "4d", 0, 0.5, 0.25], ["Co", "2a", 0, 0, 0], ["Sb", "2b", 0, 0, 0.5], ["O", "4e", 0, 0, 0.2395], ["O", "8h", 0.2599, 0.2599, 0]], "relaxed_in": "r²SCAN+U (U = 2.3 eV on Co)", "starting_structure": "a calculated one from the Alexandria database"}, "values": {"electron_mass_mₑ": 8.6, "electron_masses_by_direction_mₑ": {"in the ab plane": 13, "along c": 5.2}, "electron_density_of_states_mass_mₑ": 12, "effective_density_of_conduction_states_at_300_K_per_cm3": 1e+21, "distance_to_the_next_conduction_band_of_its_spin_eV": 0.0, "hole_mass_mₑ": 2.2, "hole_masses_by_direction_mₑ": {"in the ab plane": 1.5, "along c": 25}, "hole_density_of_states_mass_mₑ": 3.4, "effective_density_of_valence_states_at_300_K_per_cm3": 1.6e+20, "distance_to_the_next_valence_band_of_its_spin_eV": 0.02}, "ground_state": {"method": "r²SCAN+U", "program": "dft", "energy_above_hull_meV_per_atom": 10, "magnetic_order": "antiferromagnetic", "kind_of_order_is_decided_in_this_method": false}, "notes_on_the_results": {"notes": ["The gap of these bands, 1.49 eV, is well under HSE06's, 2.77, but HSE06 can overstate the gaps of such compounds, so either may be the nearer.", "The magnetic cell is twice as large as the crystal's primitive cell. That folds the bands, so the next band can be the same one, brought from another wavevector.", "The remaining notes are on the crystal's structure and ground state.", "The crystal lies 10 meV per atom above another structure of this formula, one built by analogy with a form of Ba₂CoIrO₆, in space group C2/m."], "on_the_method": {"known_error": "We have no test on magnets or on bands as narrow as its electrons', whose masses depend strongly on the functional and the U, and whose real carriers often hop as small polarons."}}, "run_times": {"this_property": ["r²SCAN+U single point with band energies, 6 runs (20 atoms, 150 k-points, spin-polarised): from 17 s (bands at 30 k-points) to 49 s (bands at 320 k-points) on 16 vCPUs (AMD EPYC), summing to 3.6 min.", "BoltzTraP2, band interpolation and Boltzmann transport (20 atoms, 22 bands, 480 irreducible k-points): 14 s on 4 vCPUs (AMD EPYC).", "Together these used 58 vCPU-minutes."]}}